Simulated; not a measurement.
{"material": "amorphous SiO₂/largely crystalline HfO₂ with an oxide layer of 75% Al and 25% Ag", "family": "dipole layers between amorphous silica and largely crystalline hafnia", "design": {"dopant": "Al", "codopant": "Ag", "share": 25}, "added_cations_1e14_per_cm2": {"Ag": 1.81, "Al": 5.44}, "method": "Learned potentials made this structure. NEP89 quenched the two films, and PET-MAD relaxed them, and then, with every mass set to 25 u, melted the middle of the stack at 5000 K, held it at 3200 K for 4.5 ps, cooled it to 1400 K in 9 ps and then to 100 K, and relaxed it. r²SCAN at 500 eV (PAW, Γ point, dipole correction) then relaxed it for up to 12 steps, towards 0.12 eV/Å. Atoms tagged 0 stayed where the potentials put them, and those tagged 2 moved as one body. The undoped stacks' and crystalline oxides' values were calculated beforehand in the DFT code, with the same PAW files. A threshold shift is the vacuum step of a blank, which is the same stack with a layer of HfO₂, less this stack's.", "check_against_measurements": "This method missed its check: for six elements, differences between mean shifts were 0.32 V off, where 0.25 was allowed and predicting no change gives 0.44. That supports a large change's direction, and not its size. The other quantities are unchecked. No measured shift was compared for Ag. Measured with Al alone, in other stacks: +40 mV for each 10¹⁴/cm² (Suarez-Segovia et al., IEEE Electron Device Letters), and +0.12 V for 0.56 nm of its oxide (Zheng et al., IEEE Transactions on Electron Devices, 2022).", "limits": "There is no silicon channel, gate metal or fixed charge, and the layer was put at the interface by hand. The potentials have no explicit long-range electrostatics. PET-MAD's energies favour large dipoles more than r²SCAN's do, so it probably exaggerates differences between layers. The slab's free faces can set its gap. The melt's height is fixed by an assumed volume for each oxide, which the added thickness mostly repeats.", "note": "This is one small glass. Its step scatters from glass to glass by 0.6 to 1.2 V, depending on the layer, so only the mean of many is a prediction. A state's shares are as the DFT code divides it among the atoms, and another division would give other shares.", "zero_of_the_shifts": "The blank only adds HfO₂ to HfO₂, which should shift nothing, yet its vacuum step lies 0.26 ± 0.05 V from that of the stack with no layer, for an unknown cause. So the zero of these shifts is unsure by about that much, and those from the blank were mostly more negative than the measured ones.", "threshold_shift_of_all_cells_V": {"mean": -0.353, "standard_error": 0.078, "cells": 125, "mean_from_the_stack_with_no_layer": -0.095}, "r2SCAN": {"vacuum_step_hafnia_less_silica_eV": -0.636, "slab_gap_eV": 2.463, "highest_filled_state_shares": {"O": 0.45, "Si": 0.0, "Hf": 0.02, "Al": 0.02, "Ag": 0.51}, "lowest_empty_state_shares": {"O": 0.44, "Si": 0.02, "Hf": 0.11, "Al": 0.02, "Ag": 0.41}, "threshold_shift_V": -0.986, "largest_force_left_eV_per_angstrom": 0.094, "dopants": {"Ag": {"effective_coordination_number": 4.35, "oxygen_bond_angstrom": 2.401, "share_of_its_oxygens_on_Si": 0.3, "share_of_its_oxygens_on_Hf": 0.7}, "Al": {"effective_coordination_number": 3.88, "oxygen_bond_angstrom": 1.774, "share_of_its_oxygens_on_Si": 0.5, "share_of_its_oxygens_on_Hf": 0.5}}, "Si_O_Si_bridges": 42, "oxygens_on_one_Si": 11, "O_O_bonds": 0}, "structure_from_the_learned_potentials": {"cell_angstrom": [10.5, 10.5, 28.0], "elements": "O Si O Si O O O Si Si Si Si O O O O O O O Si O O O O O O O O Si Si O O O Si Si Si Si O O O O O Si O Si Si O O Si O O O Si Si Si O O Si O O O O O O O O O O Si Si O O Si O O O O Hf O Hf O Hf O O O O O O O Hf O O O O Hf O Hf Hf Hf Hf Hf O O O O O O O O Hf Hf O O O O O O O O Hf Hf O O Hf O Hf O O Hf O Hf O Hf O O Hf O Hf O Hf Hf O Hf O O Al O O O O Al Al O O O Ag Ag Al O Al O O Al", "tags": "111000110111011110001100110111010010110011110001111000000001000001000001122112111111121221121221221122221211112111222112122222222112112122121122111111111111111111", "positions_angstrom": [[7.729, 5.07, 12.273], [3.39, 5.079, 14.258], [5.451, 4.036, 11.443], [8.991, 2.382, 6.296], [5.299, 9.043, 7.195], [9.316, 6.219, 5.21], [3.871, 3.443, 14.579], [8.624, 1.019, 11.655], [4.609, 7.704, 7.778], [2.991, 5.929, 11.287], [5.241, 2.465, 10.983], [10.181, 0.606, 12.119], [9.418, 9.768, 7.557], [8.238, 2.383, 12.391], [7.186, 5.263, 9.708], [3.499, 7.392, 11.608], [3.712, 5.302, 9.924], [3.86, 3.095, 8.083], [1.38, 1.75, 6.655], [6.755, 5.609, 5.202], [2.886, 5.065, 12.658], [4.699, 7.808, 9.361], [10.026, 8.776, 5.209], [5.055, 3.831, 5.944], [7.342, 6.871, 15.246], [8.632, 1.205, 10.014], [8.08, 2.36, 7.65], [4.926, 7.884, 10.967], [0.527, 4.883, 10.174], [9.39, 4.454, 14.099], [10.437, 7.407, 7.408], [6.31, 2.407, 9.744], [5.292, 5.45, 5.876], [2.692, 6.386, 6.227], [2.842, 1.151, 9.388], [8.342, 5.941, 8.836], [5.923, 6.701, 11.421], [9.825, 5.594, 9.404], [0.071, 2.704, 6.568], [8.96, 0.892, 5.591], [1.662, 4.082, 9.375], [1.205, 0.089, 11.844], [1.411, 6.346, 10.718], [0.392, 7.739, 11.242], [9.948, 10.167, 6.059], [8.339, 5.241, 7.395], [8.464, 3.611, 5.377], [7.457, 1.582, 8.955], [9.979, 6.932, 12.288], [1.158, 8.939, 12.035], [3.701, 2.177, 10.377], [4.161, 2.634, 6.561], [5.199, 0.071, 7.71], [8.218, 5.172, 5.776], [0.951, 0.298, 6.057], [2.693, 2.35, 5.889], [10.4, 7.28, 5.777], [2.547, 5.174, 7.32], [3.906, 0.121, 8.688], [10.349, 8.429, 9.87], [8.208, 7.57, 8.676], [5.4, 6.366, 7.243], [3.919, 6.022, 5.193], [6.625, 0.3, 8.418], [1.715, 1.569, 8.218], [1.877, 0.367, 10.437], [4.995, 1.237, 6.584], [9.597, 8.398, 8.407], [3.162, 4.442, 8.648], [3.12, 7.67, 7.121], [1.366, 6.71, 5.375], [6.559, 5.229, 11.223], [5.416, 7.962, 16.633], [1.892, 9.765, 22.803], [1.893, 6.267, 22.807], [0.294, 2.93, 19.149], [1.599, 5.91, 17.255], [1.89, 2.765, 22.803], [7.814, 8.81, 15.494], [0.457, 6.092, 19.098], [1.421, 9.874, 17.439], [4.077, 0.588, 14.537], [6.16, 9.535, 14.287], [5.585, 6.307, 19.15], [2.333, 1.166, 18.219], [4.297, 4.518, 20.794], [8.45, 6.171, 18.466], [9.547, 4.523, 20.792], [3.043, 8.016, 22.379], [5.414, 9.862, 19.123], [3.534, 9.596, 17.451], [9.55, 8.015, 20.794], [8.614, 8.697, 17.289], [3.039, 1.016, 22.376], [6.818, 1.018, 20.99], [0.229, 0.589, 14.65], [0.457, 9.765, 21.274], [5.708, 6.267, 21.278], [4.653, 8.02, 18.537], [9.692, 7.783, 18.624], [9.544, 1.022, 20.791], [1.572, 4.518, 20.989], [9.583, 9.769, 22.742], [9.581, 2.77, 22.743], [4.894, 1.655, 16.785], [9.585, 6.267, 22.749], [5.445, 1.463, 12.209], [10.336, 0.922, 16.914], [8.281, 1.605, 16.623], [9.347, 4.442, 18.722], [6.822, 4.518, 20.988], [5.368, 4.753, 16.73], [8.168, 3.027, 17.927], [1.603, 2.103, 15.393], [4.293, 1.017, 20.793], [7.144, 6.267, 22.806], [4.334, 9.768, 22.751], [0.797, 7.774, 17.145], [4.438, 4.695, 18.616], [8.289, 1.018, 22.375], [1.433, 9.758, 15.463], [4.334, 6.265, 22.747], [8.293, 8.016, 22.378], [1.577, 8.017, 20.987], [3.04, 4.515, 22.377], [7.141, 2.769, 22.805], [6.824, 8.016, 20.989], [5.704, 2.768, 21.277], [7.143, 9.766, 22.804], [4.292, 1.039, 18.67], [9.193, 1.899, 14.884], [5.705, 9.766, 21.278], [2.685, 4.049, 17.792], [7.71, 10.308, 12.112], [0.454, 2.768, 21.274], [0.12, 4.438, 17.034], [8.291, 4.518, 22.377], [1.568, 1.016, 20.987], [1.197, 2.657, 17.4], [0.456, 6.268, 21.278], [5.147, 2.833, 19.123], [5.033, 10.148, 15.881], [4.299, 8.023, 20.796], [4.331, 2.767, 22.746], [5.751, 6.365, 15.772], [1.849, 0.886, 13.126], [6.941, 2.883, 15.212], [3.266, 6.56, 18.183], [2.222, 5.591, 15.278], [2.937, 1.827, 14.285], [5.315, 3.162, 15.815], [6.989, 0.084, 16.465], [0.006, 4.262, 11.521], [4.701, 5.971, 14.441], [9.156, 5.804, 15.857], [0.488, 7.69, 14.574], [6.048, 10.331, 12.621], [5.204, 9.318, 11.511], [9.428, 5.222, 12.553], [9.384, 9.546, 14.601], [0.393, 9.484, 19.106], [8.251, 3.122, 13.957]]}, "structure_after_r2SCAN": {"cell_angstrom": [10.5, 10.5, 28.0], "elements": "O Si O Si O O O Si Si Si Si O O O O O O O Si O O O O O O O O Si Si O O O Si Si Si Si O O O O O Si O Si Si O O Si O O O Si Si Si O O Si O O O O O O O O O O Si Si O O Si O O O O Hf O Hf O Hf O O O O O O O Hf O O O O Hf O Hf Hf Hf Hf Hf O O O O O O O O Hf Hf O O O O O O O O Hf Hf O O Hf O Hf O O Hf O Hf O Hf O O Hf O Hf O Hf Hf O Hf O O Al O O O O Al Al O O O Ag Ag Al O Al O O Al", "tags": "111000110111011110001100110111010010110011110001111000000001000001000001122112111111121221121221221122221211112111222112122222222112112122121122111111111111111111", "positions_angstrom": [[7.761, 5.054, 12.221], [3.528, 4.961, 14.07], [5.456, 4.059, 11.406], [8.991, 2.382, 6.296], [5.299, 9.043, 7.195], [9.316, 6.219, 5.21], [4.016, 3.336, 14.369], [8.675, 0.969, 11.553], [4.609, 7.704, 7.778], [3.017, 5.902, 11.228], [5.261, 2.49, 10.939], [10.224, 0.52, 11.998], [9.418, 9.768, 7.557], [8.323, 2.344, 12.272], [7.175, 5.26, 9.679], [3.54, 7.337, 11.627], [3.752, 5.318, 9.869], [3.86, 3.095, 8.083], [1.38, 1.75, 6.655], [6.755, 5.609, 5.202], [2.912, 4.945, 12.519], [4.666, 7.795, 9.356], [10.026, 8.776, 5.209], [5.055, 3.831, 5.944], [7.469, 6.796, 14.967], [8.681, 1.185, 9.922], [8.08, 2.36, 7.65], [4.933, 7.882, 10.953], [0.537, 4.876, 10.15], [9.464, 4.383, 14.018], [10.437, 7.407, 7.408], [6.323, 2.43, 9.701], [5.292, 5.45, 5.876], [2.692, 6.386, 6.227], [2.856, 1.158, 9.365], [8.342, 5.941, 8.836], [5.988, 6.744, 11.384], [9.829, 5.597, 9.398], [0.071, 2.704, 6.568], [8.96, 0.892, 5.591], [1.676, 4.076, 9.362], [1.246, 0.017, 11.731], [1.441, 6.339, 10.666], [0.418, 7.706, 11.199], [9.948, 10.167, 6.059], [8.339, 5.241, 7.395], [8.464, 3.611, 5.377], [7.463, 1.579, 8.935], [10.002, 6.9, 12.232], [1.227, 8.881, 11.969], [3.702, 2.184, 10.367], [4.161, 2.634, 6.561], [5.199, 0.071, 7.71], [8.218, 5.172, 5.776], [0.951, 0.298, 6.057], [2.693, 2.35, 5.889], [10.4, 7.28, 5.777], [2.547, 5.174, 7.32], [3.906, 0.121, 8.688], [10.364, 8.425, 9.851], [8.208, 7.57, 8.676], [5.4, 6.366, 7.243], [3.919, 6.022, 5.193], [6.625, 0.3, 8.418], [1.715, 1.569, 8.218], [1.901, 0.286, 10.329], [4.995, 1.237, 6.584], [9.597, 8.398, 8.407], [3.162, 4.442, 8.648], [3.12, 7.67, 7.121], [1.366, 6.71, 5.375], [6.573, 5.247, 11.202], [5.539, 7.839, 16.369], [2.067, 9.671, 22.531], [2.068, 6.173, 22.535], [0.461, 2.832, 18.898], [1.776, 5.815, 17.058], [2.065, 2.671, 22.531], [7.928, 8.725, 15.259], [0.617, 6.007, 18.852], [1.593, 9.801, 17.212], [4.186, 0.455, 14.283], [6.271, 9.429, 14.09], [5.781, 6.207, 18.879], [2.511, 1.074, 17.983], [4.472, 4.424, 20.522], [8.637, 6.069, 18.148], [9.721, 4.429, 20.52], [3.217, 7.922, 22.107], [5.599, 9.762, 18.854], [3.687, 9.487, 17.24], [9.725, 7.921, 20.522], [8.75, 8.628, 17.056], [3.214, 0.922, 22.104], [6.992, 0.924, 20.718], [0.362, 0.509, 14.487], [0.631, 9.671, 21.002], [5.882, 6.173, 21.006], [4.834, 7.908, 18.292], [9.853, 7.702, 18.357], [9.718, 0.928, 20.519], [1.747, 4.424, 20.717], [9.758, 9.675, 22.47], [9.756, 2.676, 22.471], [4.994, 1.561, 16.521], [9.76, 6.173, 22.477], [5.5, 1.479, 12.144], [10.516, 0.816, 16.707], [8.433, 1.461, 16.46], [9.527, 4.342, 18.467], [6.996, 4.424, 20.716], [5.516, 4.667, 16.457], [8.339, 2.924, 17.703], [1.766, 2.033, 15.183], [4.468, 0.923, 20.521], [7.319, 6.173, 22.534], [4.509, 9.674, 22.479], [0.959, 7.681, 16.897], [4.626, 4.598, 18.366], [8.463, 0.924, 22.103], [1.6, 9.678, 15.245], [4.509, 6.171, 22.475], [8.468, 7.922, 22.105], [1.752, 7.922, 20.715], [3.214, 4.421, 22.105], [7.315, 2.675, 22.532], [6.999, 7.922, 20.717], [5.878, 2.674, 21.005], [7.318, 9.672, 22.532], [4.464, 0.933, 18.425], [9.339, 1.814, 14.736], [5.88, 9.672, 21.006], [2.871, 3.951, 17.558], [7.719, 10.272, 11.95], [0.629, 2.674, 21.002], [0.315, 4.338, 16.797], [8.466, 4.424, 22.105], [1.743, 0.922, 20.715], [1.39, 2.576, 17.169], [0.631, 6.174, 21.006], [5.333, 2.73, 18.85], [5.138, 10.051, 15.654], [4.474, 7.929, 20.524], [4.505, 2.673, 22.474], [5.886, 6.268, 15.491], [1.931, 0.84, 12.954], [7.072, 2.744, 15.047], [3.437, 6.456, 17.981], [2.408, 5.496, 15.111], [3.077, 1.73, 14.071], [5.449, 3.059, 15.591], [7.101, -0.019, 16.238], [0.036, 4.242, 11.489], [4.849, 5.854, 14.156], [9.225, 5.731, 15.749], [0.593, 7.597, 14.474], [6.072, 10.323, 12.508], [5.15, 9.35, 11.431], [9.452, 5.197, 12.51], [9.506, 9.478, 14.405], [0.564, 9.383, 18.856], [8.382, 3.026, 13.853]]}, "run_times": ["melt and quench of 2 cells with the learned potential PET-MAD, 64 runs (162 atoms): 2,179 to 6,500 s each on 4 vCPUs (AMD EPYC, Intel Xeon).", "r²SCAN relaxation, 127 runs (162 atoms): 92 to 948 s each on 16 vCPUs (AMD EPYC, Intel Xeon).", "HSE06 single point, 4 runs (162 atoms): 328 to 1,134 s each on 16 vCPUs (AMD EPYC, Intel Xeon)."]}